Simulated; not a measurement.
{"film": "amorphous InGaZnO₄", "defect": "one added H", "method": "Plane-wave PAW DFT in VASP 6.6.1, with the potentials In_d, Ga_d_GW, Zn, O and H, at 450 eV, in a periodic amorphous cell of about 72 metal atoms, made self-consistent at the one k-point (¼, ¼, ¼). Each run begins with a rough one in PBEsol, which in a charged cell gives a BRMIX warning, as it starts from neutral atoms. Every run is a single point at a structure that r²SCAN relaxed in our DFT code, in a cell that a learned potential had quenched. A defect's structure is a minimum from a search about one site. It needn't be the lowest there, nor its charge the stable one. The cell has one defect for about 100 O, and a uniform background cancels any charge. Its O are matched to the perfect film's by the least movement, which also names any vacant site, and a distance from the defect is from the nearest of that site and its H. r²SCAN and LAK are meta-GGAs, and HSE06 is a screened hybrid. A shift is a core electron's binding energy, as XPS sees it, less its element's mean in the perfect cell. An initial-state shift has no hole, and is that of the depth of r²SCAN's 1s level, for the metals too. A shift with the hole comes from the cost in total energy of taking an electron from one atom's O 1s, In 3d, Ga 2p or Zn 2p shell and out of the cell, while the valence electrons relax, without spin, and the atoms and the other core electrons are held. That cost less the 1s level's depth is set against its mean over eight O, or two atoms of that metal, drawn at random from the perfect cell, and the difference is added to the initial-state shift. A defect's cell is aligned with the perfect one on the levels of the half of the atoms that lie furthest from the defect. The atoms described are any hydroxyl's O, the nearest metal to any H on metal and, where electrons are trapped, the nearby metal or pair of metals whose spheres gain most s electrons in r²SCAN. Beside an H, those must also match the metals that hold the electrons in our DFT code. If that leaves no O or no metal, the most changed one is added, which is that within 4 Å whose 1s level the defect moves most, up or down. In, Ga and Zn count as bonded to O within 2.65, 2.35 and 2.5 Å, and to H within 2.45, 2.2 and 2.25, and H to O within 1.3.", "film's_making": "The film is modelled by 8 cubic, periodic and stoichiometric cells of 168 atoms, with no surface and no hydrogen of their own. A learned potential cooled each from a melt, at 10 K/ps from 1,900 to 700 K, at no pressure. r²SCAN relaxed the cells to zero pressure, though a cube keeps a shear stress of about 1 GPa, and aged them: it put a vacancy (neutral, and +2) or a proton at each O, or a hydride beside each metal atom, relaxed, undid that and relaxed again, and kept any form that was over 0.04 eV lower with no O–O or metal–metal bond. A wider search can still find lower ones. A sputtered or ALD film isn't made so, and its structure may differ.", "known_errors": "An initial-state shift can have the wrong sign beside a defect: in our first 450 or so defects, r²SCAN's hole added 0.4 to 1.0 eV at a hydroxyl, and took 0.3 to 1.0 eV from a metal with trapped electrons, 0.2 ± 0.1 from a hydride's metal and 0.1 ± 0.2 from an O beside a vacancy. Beside a charged defect that was alone, with no free carriers, the shifts would be roughly 0.2 eV higher for each positive charge and lower for each negative one, which can be 100% of them, and that isn't added. The few drawn atoms leave the zero of the shifts with a hole unsure by about 0.04 eV, or 8% of a shift of 0.5 eV. In five defects' cells, a cutoff of 600 eV or four k-points moved r²SCAN's shifts by at most 0.01 eV, or 2% of their mean size. Between gases, such shifts were within about 5% of those of PySCF with all electrons, though each metal had only two or three gases. No larger cell was tried, and no second code has repeated a film.", "lab_check": "Against hydroxyls' measured O 1s shifts in eight crystalline hydroxides and oxyhydroxides, r²SCAN's were 14% (0.16 eV) off on average, mostly too small, which passes our bar of 25%. LAK's and HSE06's were 12% off. In amorphous InGaZnO₄, ZnGa₂O₄ and ZnAl₂O₄, seven separations of O 1s from a metal's line, less the same in that metal's own oxide, were 92% (0.23 eV) off in r²SCAN, which misses that bar, though the sources themselves scatter by 0.1 to 0.3 eV. The shifts of metal–metal bonds in GaSe and InSe had the right sign and were 33% too small, but are too few for a test. No shift at a vacancy or a hydride was checked.", "series": "XPS shifts: added H atoms in amorphous InGaZnO₄", "cell": {"name": "cell 1, site 157", "atoms_with_no_defect": "In24 Ga24 Zn24 O96", "side_Å": 12.93, "film's_density_g/cm³": 5.84}, "charge": "−1", "hydrogen_is": "a hydroxyl", "atoms_within_4_Å_of_the_defect_or_described_below,_by_their_numbers_in_this_cell,_xyz_in_Å": "H 168: 0.00 0.00 0.00; O 136: 0.47 0.84 -0.08; Zn 64: 0.33 0.96 -2.04; O 148: -0.15 -0.04 2.31; O 82: 0.16 -2.09 -1.11; Zn 54: -0.15 1.94 1.54; Ga 44: 1.68 -0.58 1.84; O 99: -2.40 -0.90 0.22; Zn 67: 1.90 -1.82 -0.15; Ga 26: -1.66 -1.01 1.88; O 157: -1.43 1.81 -1.89; Zn 58: -3.02 0.94 0.03; O 138: -2.10 2.40 0.92; O 95: 0.72 -0.53 -3.24; Ga 38: -0.41 -1.95 -2.87; In 18: -0.53 -3.54 0.18; O 100: 2.50 1.01 2.37; O 80: -1.11 -2.75 2.08; O 146: 1.52 2.46 -2.32; O 124: 0.42 3.64 0.68; Zn 62: -1.36 3.41 -0.76; Zn 60: 1.87 3.28 -0.56", "about_this_form": ["A wider search in r²SCAN has since found a lower form at this site and charge.", "Its H is bonded as at charge +1, and metals nearby trap the two further electrons. Except in Ga-rich films with no In, such forms nearly always lie over their site's form at +1 in HSE06, even with the Fermi level at the conduction edge."], "atoms": [{"line": "O 1s of atom 136", "is": "a hydroxyl's O", "neighbours_(and_how_many_O_each_metal_has)": "Zn at 1.97 Å (4 O), Zn at 2.05 Å (5 O); H at 0.965 Å", "from_the_defect_Å": 0.96, "in_the_perfect_film": "Zn at 1.84 Å (4 O), Ga at 1.91 Å (5 O), In at 2.15 Å (6 O)", "moved_from_there_Å": 2.7, "initial-state_shift_in_r²SCAN_eV": -0.27, "of_which_the_change_from_the_perfect_film_eV": 0.46, "shift_with_the_hole_eV": {"r²SCAN": 0.36, "LAK": 0.46, "HSE06": 0.31}}, {"line": "Ga 2p of atom 44", "is": "a metal with a share of the trapped electrons", "neighbours": "O at 1.87, 1.92 and 1.96 Å; nearest metal Zn at 2.35 Å", "from_the_defect_Å": 2.56, "in_the_perfect_film": "O at 1.85, 1.89, 1.90, 1.91 and 2.19 Å; nearest metal Zn at 2.93 Å", "moved_from_there_Å": 0.37, "s_electrons_gained_in_r²SCAN": 0.13, "initial-state_shift_in_r²SCAN_eV": -0.11, "of_which_the_change_from_the_perfect_film_eV": 0.33, "shift_with_the_hole_eV": {"r²SCAN": -0.58, "LAK": -0.62, "HSE06": -0.65}}, {"line": "Zn 2p of atom 67", "is": "a metal with a share of the trapped electrons", "neighbours": "O at 1.96, 2.01 and 2.12 Å; nearest metal Ga at 2.35 Å", "from_the_defect_Å": 2.63, "in_the_perfect_film": "O at 1.84, 1.95, 1.98 and 2.06 Å; nearest metal Ga at 2.93 Å", "moved_from_there_Å": 0.23, "s_electrons_gained_in_r²SCAN": 0.09, "initial-state_shift_in_r²SCAN_eV": 0.73, "of_which_the_change_from_the_perfect_film_eV": 0.67, "shift_with_the_hole_eV": {"r²SCAN": -0.07, "LAK": -0.14, "HSE06": -0.2}}], "other_atoms_within_4_Å": {"columns": "the atom (and its neighbours), its distance from the defect in Å, its initial-state shift in r²SCAN, and the change in that from the perfect film, in eV", "rows": ["Zn 64 (4 O, was 3 O) 2.28 -0.44 -1.25", "O 148 (InGa2Zn, was Ga2Zn) 2.32 0.26 0.06", "O 82 (InGaZn) 2.38 -0.53 -0.34", "Zn 54 (5 O, was 4 O) 2.48 -0.10 -0.36", "O 99 (Ga2Zn) 2.57 0.40 0.29", "Ga 26 (4 O) 2.70 0.31 0.16", "O 157 (GaZn2) 2.98 -0.63 -0.59", "Zn 58 (4 O) 3.17 0.06 0.14", "O 138 (InZn3) 3.32 0.24 -0.08", "O 95 (InGaZn, was InGaZn2) 3.37 0.03 -0.86", "Ga 38 (4 O) 3.50 -0.24 -0.28", "In 18 (5 O) 3.59 0.07 -0.19", "O 100 (In2Ga) 3.59 -0.05 0.54", "O 80 (InGa2) 3.62 0.38 -0.05", "O 146 (Zn4) 3.71 -0.62 -0.38", "O 124 (InZn3) 3.72 -0.04 -0.24", "Zn 62 (5 O) 3.75 -0.31 -0.17", "Zn 60 (4 O) 3.82 -0.15 -0.16"]}, "initial-state_shifts_in_r²SCAN_of_the_cell's_95_O_other_than_a_hydroxyl's": {"mean_change_from_the_perfect_film_of_the_10_within_4_Å_eV": -0.17, "greatest_eV": {"here": 0.73, "at_the_same_sites_in_the_perfect_film": 0.9}, "number_over_+0.8_eV": {"here": 0, "at_the_same_sites_in_the_perfect_film": 1}}, "rough_addition_to_the_shifts_beside_the_defect_if_it_were_alone,_with_no_background_or_free_carriers,_as_a_point_charge_in_the_film's_calculated_static_permittivity_eV": -0.2, "mean_seconds_for_one_hole_on_16_vCPUs,_with_the_last_two_starting_from_r²SCAN's_orbitals": {"the start in PBEsol": 176, "r²SCAN": 302, "LAK": 397, "HSE06": 1884}, "run_times": ["r²SCAN ground state, with core levels and field gradients, in VASP, 2 runs (168 to 169 atoms): 577 to 628 s each on 16 vCPUs (AMD EPYC, Intel Xeon).", "single points with a core hole in r²SCAN, then LAK, then HSE06, in VASP, 3 runs (169 atoms): 2,541 to 2,913 s each on 16 vCPUs (AMD EPYC, Intel Xeon).", "LAK ground state, with core levels and field gradients, in VASP (169 atoms): 1,209 s on 16 vCPUs (Intel Xeon).", "HSE06 ground state, with core levels and field gradients, in VASP (169 atoms): 4,022 s on 16 vCPUs (AMD EPYC)."]}